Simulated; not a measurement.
{"formula": "Fe3Sb2O4Br4", "space_group": "Cmce", "property": "magnetic ground state among collinear orders", "method": {"name": "r²SCAN+U+rVV10 (U = 2.5 eV on Fe)", "program": "dft", "known_error": "On oxides and halides with a U in our tests, it told rightly whether a magnet has a net moment or is an antiferromagnet in 158 of 184, missed measured ordered moments by 0.3 μB on average, and gave an order to 10 of 11 that really have none. Its competing phases and elements may have used one too. Put on one zero, their energies agreed within 0.13 meV per atom in nine of ten, but about one magnetic run in fifty ended in another state."}, "notes": ["The moments are spins alone, and a site's is that within a sphere whose radius is about 0.4 of its atom's shortest bond.", "A label such as Fe1 counts that element's sites, in the structure's order.", "The values with spin–orbit coupling rest on a further run, with no atom moved and the spins started along c. All the others leave it out.", "In our tests on oxides, the gap in r²SCAN with a U missed measured ones by 0.5 eV on average, and was about as often too wide as too narrow."], "caution": "Some of these results are doubtful; see the notes after them.", "values": {"magnetic_order": "antiferromagnetic", "kind_of_order_is_decided_in_this_method": true, "net_moment_μB_per_formula_unit": 0.0, "site_moments_μB": {"Fe1": [3.28, -3.28], "Fe2": [3.3, -3.3], "O1": [0.04, -0.04]}, "with_spin_orbit": {"sizes_of_spin_moments_μB": {"Fe": 3.29}}, "without_it_on_the_same_k_points": {"sizes_of_spin_moments_μB": {"Fe": 3.3}}, "list_of_orders": [{"order": "the ground state's order (spins opposed in all of the Fe2–Fe2 pairs at 3.16 Å, half of the Fe1–Fe2 pairs at 5.97 Å, all of the Fe2–Fe2 pairs at 6.16 Å and none at 7.27 Å)", "energy_meV_per_magnetic_atom": -5.2}, {"order": "spins opposed in all of the Fe2–Fe2 pairs at 3.16 Å, half of the Fe1–Fe2 pairs at 5.97 Å, all of the Fe2–Fe2 pairs at 6.16 Å and all at 7.27 Å", "energy_meV_per_magnetic_atom": -5.1}, {"order": "spins opposed in all of the Fe2–Fe2 pairs at 3.16 Å, half of the Fe1–Fe2 pairs at 5.97 Å, none of the Fe2–Fe2 pairs at 6.16 Å and all at 7.27 Å", "energy_meV_per_magnetic_atom": -4.9}, {"order": "parallel spins", "energy_meV_per_magnetic_atom": 0}]}, "structure": {"cell": {"a": 6.302, "b": 12.322, "c": 14.526}, "sites": [["Fe", "4a", 0, 0, 0], ["Fe", "8e", 0.25, 0.012, 0.25], ["Sb", "8f", 0, 0.1144, 0.4458], ["O", "8d", 0.3052, 0, 0], ["O", "8f", 0, 0.0417, 0.3262], ["Br", "8f", 0, 0.1255, 0.8395], ["Br", "8f", 0, 0.1669, 0.122]], "relaxed_in": "r²SCAN+U+rVV10 (U = 2.5 eV on Fe)", "starting_structure": "a measured one from the Crystallography Open Database"}, "ground_state": {"method": "r²SCAN+U+rVV10", "program": "dft", "energy_above_hull_meV_per_atom": 0}, "notes_on_the_results": {"notes": ["By their coarse meshes of k-points, the list's energies can be several meV off.", "Spins are opposed in all of the Fe2–Fe2 pairs at 3.15 Å and in half of the Fe1–Fe2 pairs at 3.96 Å. The spins form (110) layers 1.4 Å apart, two up and two down.", "This is the lowest state found from 17 collinear starts. The list's distances and energies, per Fe, are from rougher runs with fewer k-points, on the structure relaxed from parallel spins. With the two compared states relaxed and with the full k-points, this state lies 5.5 meV per Fe below parallel spins. The list leaves out further states, from −4.6 up.", "The electrons with a U may settle in several states, and this is the lowest that a search found in this cell."]}}